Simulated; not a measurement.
{"formula": "CaY5Al4", "space_group": "P4/mmm", "property": "optical response and colour of a metal", "method": {"name": "r²SCAN", "program": "dft", "known_error": "In our tests on 21 metals, its reflectance near 633 nm missed the measured one by 4 percentage points in the median, but by 19 to 28 in copper, TiN and AuAl₂, and in an earlier test by 38 in VN."}, "notes": ["The spectrum is that of independent particles, without local fields or spin–orbit coupling. The free electrons' damping isn't calculated, but taken as 0.1 eV. The transitions between bands are smeared by 0.1 eV, and their lifetimes, which would smooth peaks and dips, are left out.", "A reflectance is a flat surface's at normal incidence, and the colour is that of its mirror reflection in daylight. They and ε are means over polarisations. The film is free-standing and has that mean ε, and the sunlight is AM1.5G. The sphere is far smaller than the wavelength, and a value for a range is a mean over photon energy.", "The lowest plasmon is taken as the first energy at which ε₁ rises through zero with an ε₂ under 2, or under 5 if that zero is sharp. The strongest peak of energy loss can lie far higher. Over 8 eV ε₁ often grazes zero, so the plasmon can be many eV wide, and another zero could have counted. Its energy hasn't been tested against measurement."], "values": {"unscreened_plasma_energy_of_free_electrons_eV": 2.22, "least_unscreened_plasma_energy_over_polarisations_eV": 1.59, "polarisation_of_plasmon_and_onset": "across c", "lowest_plasmon_eV": 12.77, "interband_onset_eV": null, "reflectance_percent": {"450 nm": 57, "550 nm": 59, "633 nm": 59, "650 nm": 60}, "permittivity_at_633_nm": {"ε1": -3.9, "ε2": 23}, "interband_ε2": {"0.5 eV": 44, "0.75 eV": 46, "1 eV": 31, "1.25 eV": 30, "1.5 eV": 34, "2 eV": 23, "3 eV": 12, "5 eV": 4.0}, "plasmonic_quality_−ε1/ε2_at_633_nm": 0.17, "colour_CIELAB": {"L*": 81, "a*": 0, "b*": 2, "C*": 2}, "sunlight_absorbed_by_an_opaque_piece_percent": 41, "daylight_through_a_10_nm_film_percent": 22, "width_of_hyperbolic_range_eV": 0.0, "absorption_of_a_small_sphere_in_water_um2_per_um3": {"400 to 700 nm": 16, "700 to 1350 nm": 4.3}, "mean_interband_ε2_from_800_to_2500_nm": 37}, "structure": {"cell": {"a": 3.604, "c": 20.231}, "sites": [["Ca", "1a", 0, 0, 0], ["Y", "1d", 0.5, 0.5, 0.5], ["Y", "2h", 0.5, 0.5, 0.1445], ["Y", "2h", 0.5, 0.5, 0.3223], ["Al", "2g", 0, 0, 0.2322], ["Al", "2g", 0, 0, 0.4113]], "relaxed_in": "r²SCAN", "starting_structure": "a calculated one from the Alexandria database"}, "ground_state": {"method": "r²SCAN", "program": "dft", "energy_above_hull_meV_per_atom": 58, "magnetic_order": "none"}, "notes_on_the_results": {"notes": ["The free electrons' plasma energy is 2.22 eV (2.5 across c and 1.6 along c). The plasmon is given for light polarised across c, where the crystal conducts best. That polarisation's ε₁ first rises through zero at 0.37 eV, but with an ε₂ of 52 that is too damped to count as a plasmon. The lowest zero that is sharp, or has little loss, is the plasmon at 12.77 eV.", "Up to 8 eV, the mean ε₂ of the transitions between bands has a local peak of 6.0 at 6.7 eV. For light polarised across c, the ε₂ of the transitions between bands is already over 1 at 0.3 eV, the lowest energy that is looked at, so no onset is given. A clear window, in which it stays under 1 just above the plasmon, is looked for only where the plasmon lies under 5 eV.", "At 633 nm, depending on the polarisation, it reflects 60% across c and 58% along c, a contrast of 3 points by the unrounded values.", "The absorption of a small sphere of it in water has no strong, clear peak between 0.5 and 5 eV, but rises to 128 μm² per μm³ by 5 eV. The sphere's plasmon needs ε₁ near −3.5 and a small ε₂.", "From 1.39 eV to 1.64 eV, ε₁ is negative for one polarisation and positive for another, and that is the widest of several such stretches. But to count as hyperbolic it has to be larger in size than ε₂ in both, and no such range is 0.05 eV wide. Within that stretch it comes nearest at 1.51 eV, where ε is 5.9 + 35i across c and −5.2 + 30i along c."]}, "run_times": {"this_property": ["r²SCAN single point with independent-particle optics (10 atoms, 288 k-points, 143 bands, k·p interpolation between the k-points): 91 s on 4 vCPUs (AMD EPYC)."]}}